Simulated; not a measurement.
{"formula": "Sr2Ni3PdSn4", "space_group": "P-4m2", "property": "orbital make-up of the electronic states", "method": {"name": "r²SCAN, with Löwdin's projections of the states", "program": "our DFT code", "known_error": "In our tests on 61 crystals, our DFT code and VASP agreed within 0.05 eV on a centre and 1 point on a share nine times in ten, but another choice of orbitals often changes a share by 10 to 60% of itself, and typically moves a centre by 0.1 eV, or by 0.3 for an early metal's d and 0.7 for a metal's p."}, "notes": ["Our DFT code projects the states on free atoms' orbitals, made orthogonal by Löwdin's method, and our own script averages over energy, so counts and shares are approximate.", "A shell's centre is the mean energy of the middle 80% of its filled states, over all its element's atoms, and its marks are the means around their 10% and 90% points. Its count includes its share of the bonds, so a formally empty shell has one too.", "Energies are from the Fermi level, and states are counted down to −12 eV, or −17 for Sn 5s and Sn 5p. A shell may have gaps between its marks, so its centre is a mean and needn't be a level. Weight in a distant band can pull a mark far out, and the centre too.", "Densities of states are of both spins, and are converged to about 5%, except beside narrow peaks and in dips. Those at the Fermi level are averaged over about 0.1 eV, so beside a steep edge they take in its tail.", "The rest of the states lies in shells that aren't named, such as most elements' outer s, or in no orbital, as between the atoms. Most metals' empty p shells aren't projected on, so their neighbours' counts and shares take in part of that weight.", "The empty d shell of Sr is projected on for the shares, and not for the counts.", "The d shell of Sr is wide enough to take in part of the neighbours' states, so its weight at the Fermi level can be too high.", "These states are calculated without spin–orbit coupling, which would split Sn 5p."], "values": {"filled_shells": {"Ni 3d": {"electrons_per_atom": 9.0, "centre_eV": -1.63, "lower_mark_eV": -2.6, "upper_mark_eV": -0.8}, "Pd 4d": {"electrons_per_atom": 9.4, "centre_eV": -3.37, "lower_mark_eV": -4.4, "upper_mark_eV": -1.9}, "Sn 5s": {"electrons_per_atom": 1.5, "centre_eV": -7.55, "lower_mark_eV": -9.4, "upper_mark_eV": -3.0}, "Sn 5p": {"electrons_per_atom": 3.1, "centre_eV": -2.74, "lower_mark_eV": -5.4, "upper_mark_eV": -0.5}}, "states_at_the_fermi_level_per_eV_per_atom": 0.55, "mean_states_per_eV_per_atom_in_ranges_from_the_fermi_level": {"−1.5 to 0 eV": 1.02, "−0.3 to 0 eV": 0.63, "0 to 0.3 eV": 0.5, "0 to 1.5 eV": 0.42}, "shares_at_the_fermi_level_percent": {"Sn 5p": 36, "Ni 3d": 32, "Sr 4d": 17, "Pd 4d": 5, "Sn 5s": 3, "the rest": 7}, "states_at_the_fermi_level_per_eV_per_atom_of_its_element": {"Sr 4d": 0.46, "Ni 3d": 0.59, "Pd 4d": 0.27, "Sn 5s": 0.04, "Sn 5p": 0.49}}, "structure": {"cell": {"a": 4.537, "c": 10.355}, "sites": [["Sr", "2g", 0, 0.5, 0.2453], ["Ni", "1a", 0, 0, 0], ["Ni", "2g", 0, 0.5, 0.6234], ["Pd", "1b", 0.5, 0.5, 0], ["Sn", "1c", 0.5, 0.5, 0.5], ["Sn", "1d", 0, 0, 0.5], ["Sn", "2g", 0, 0.5, 0.8724]], "relaxed_in": "r²SCAN", "starting_structure": "a calculated one from the Alexandria database"}, "ground_state": {"method": "r²SCAN", "program": "our DFT code", "energy_above_hull_meV_per_atom": 26, "magnetic_order": "none"}, "notes_on_the_results": {"notes": ["Within 1.5 eV of the Fermi level the density of states, per eV and atom and averaged over about 0.1 eV, is highest (3.37) at the lower end of that range. Within 1.5 eV of the Fermi level it is lowest (0.27) at the upper end of that range."]}, "run_times": {"this_property": ["Our DFT code, r²SCAN single point with density of states, 2 runs (10 atoms, 256 k-points, 1,575-point k-mesh for the density of states): 39 to 45 s each on 16 vCPUs (AMD EPYC).", "Of these, the runs added for the analysis of the shells (methods run: r²SCAN) used 10 vCPU-minutes.", "Of these, the runs added for the analysis of the Fermi level (methods run: r²SCAN) used 12 vCPU-minutes.", "A calculation may also rest on runs that weren't added for it."]}}